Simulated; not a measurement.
{"subject": "A step of wet etching: the Si–O bond of Si(OH)₂F–OSiH₃, attacked in water by H₃PO₄, with 4 further water molecules", "context": "The cluster is a free molecule that stands for one site of SiO₂, with no lattice to hold it. The etchant is met in hot phosphoric acid. Clusters and etchants are crossed systematically, so this needn't be a workable etch, and one step's rate isn't a film's etch rate.", "cluster_smiles": "O[Si:1](O)(F)[O:2][SiH3]", "etchant_smiles": "[OH:3]P(O)(O)=O", "numbered_atoms": "1 is the centre, 2 leaves it, and 3 or an atom like it attacks. Protons on N, O, S and halogens are free to move, so the names are of the starting forms.", "total_charge": 0, "method": {"search": "A learned potential (OrbMol-v2), with a correction for the solvent that we fitted to DFT, searched at random for the complexes, intermediates and saddles, with protons passing directly or by way of the other molecules. It kept only paths on which the named etchant breaks the named bond, though a water may bind the centre too, and which leave the cluster's other bonds whole. So an attack by another of the molecules, on another bond or on a capping group may be faster. Most of that search ran on a quicker network that we taught to copy the potential, which then refined the lowest. All structures are closed shells, so no path by way of radicals, or of the solid's own electrons and holes, was searched.", "structures_and_vibrations": "B3LYP-D4 in PySCF, in a C-PCM continuum of water with SMD's radii (but at least 2 Å for metals), then converged the lowest candidates, followed each saddle downhill to both its ends by relaxations in short steps, and gave the vibrations, by differences of its forces. Its basis is def2-SVP on H to F, and def2-TZVP on heavier atoms without the main groups' f functions, with diffuse functions on N, chalcogens and halogens. Every structure, vibration and energy here is from DFT or beyond. ", "energies": "Final energies are single points by PySCF, in the def2-TZVPD basis with density fitting, in SMD's continuum of water at 25 °C, with SMD18's radii for Br and I and at least 2 Å for each metal. Elements past Kr have def2's scalar-relativistic core potentials, and there is no other relativity, no spin–orbit coupling and no counterpoise correction. The second continuum is C-PCM, with 1.2 times the van der Waals radii (1.32 Å for H, and at least 2.4 Å for metals) and no surface tensions. The values in a vacuum are on the same structures. There most ions with two or more negative charges don't bind their last electrons, which only the basis holds in. CCSD(T) is a composite estimate of its basis limit in a vacuum, with ωB97M-V's solvation energy added: Hartree–Fock in quadruple zeta, MP2's correlation extrapolated from triple and quadruple zeta (both by PySCF), and Psi4's DLPNO-CCSD(T) less its local MP2 in triple zeta, with its normal cut-offs, but for a tight one on pairs and looser ones on triples. The bases are jun-cc-pV(n+d)Z for H, B to F and Al to Cl, cc-pwCVnZ for the d block, and aug-cc-pwCVnZ less its highest diffuse shell for the heavier p block, with core potentials from Cu on. The d block's outer cores and the heavier p block's d shells are correlated, and other cores are frozen. On 14 small reactions of ours, the local approximation was 0.014 eV (0.6% of their mean size) from canonical CCSD(T) on average, and at most 0.04 eV (3%), and bound every complex a little too weakly.", "charges_and_bond_orders": "Charges, Wiberg's bond orders (both in intrinsic atomic orbitals) and frontier levels are ωB97M-V's in SMD. Atoms are numbered by their lines in that point's own structure, and angles are in degrees.", "free_energies": "A free energy adds to each method's energy the zero-point and thermal terms of a rigid rotor and harmonic oscillator, with Grimme's free-rotor entropy for soft modes, at 1 mol/L. Each state is the lowest arrangement that was found for it, with no symmetry number or entropy of conformers, so values are for one bond. Changes of conformer and of hydrogen bonds, the moves of protons away from an intermediate's centre or within the reactants' and products' complexes, and a metal's uptake of water are all taken to be fast.", "barriers_and_rates": "The barrier is the largest rise in free energy along the path, from the separate reactants, their complex, or any intermediate that is reached before that rise's top. B3LYP-D4, with estimated thermal terms, judges which minima off the path are so reached. But where such a minimum seemed deep enough to raise the barrier, and its way in lay within about 30 kJ/mol of that top, ωB97M-V at 25 °C settles it for all methods. Every method's barrier is along the path that is lowest by ωB97M-V, which needn't be its own lowest. Rates are Eyring's, with no tunnelling or recrossing. The continuum is that of pure water at 25 °C at every temperature, which is a rough stand-in for a hot or concentrated bath, and its own entropy is counted in the energy. Bringing molecules together costs a gas's entropy here, so a barrier from the separate reactants probably grows too fast with temperature, by roughly 15 kJ/mol in 100 K, and these rates give no reliable activation energy."}, "known_errors": "These calculations missed their check against measurements, in every method. On 31 measured rates of molecules in water, ωB97M-V's barriers are 13 kJ/mol (17%) off on average, which is over a hundredfold in rate. It orders 49 of 53 clearly different pairs of molecules' rates rightly, but its differences are about as far off as the measured ones are large. Against 19 etch rates of Si, Ge and their compounds, each taken as one site's barrier, it's 27 kJ/mol (30%) off, and orders only 16 of 21 clear pairs rightly, so it doesn't predict selectivities. Its 22 activation energies are 30 kJ/mol (51%) too low on average. No molecule tested an oxidation, fluoride's attack on Si, or any bond of Si or Ge but Si–O, and nothing tested HfO₂, ZrO₂, a low-k film or any III–V compound but AlN. For Si–O bonds, ωB97M-V's barriers are 13 kJ/mol (19%) too high on average for four methylsiloxanes with H₃O⁺ and OH⁻, but 30 (30%) too low against six etch rates of silica. In our own tests, three new searches in place of the one, with an earlier and less thorough way of following them up, moved 102 barriers by 4 kJ/mol (6%) on average, 13 of them by over 10, and by at most 26. Converging and vibrating the structures again in a triple-zeta basis on every atom moved 21 smaller cases' barriers by 1.2 kJ/mol (1.4%) on average, and by at most 4. The forces leave out the grid's response. Adding it, on a finer grid, moved 34 structures' free energies by 0.3 kJ/mol on average (0.4% of a typical barrier), and by at most 3.", "separate_reactants": {"about": "The zero of every level is the cluster alone at 1 mol/L, and the etchant together with its waters at 1 mol/L, each in the continuum.", "cluster": {"centre": "Si2", "centre's_charge": 2.03, "centre's_neighbours": [{"atoms": "Si2–O5", "group": "O(Si), which leaves", "length_ang": 1.601, "bond_order": 0.75, "charge": -1.02, "hydrogen_bonds_accepted": 0}, {"atoms": "Si2–O1", "group": "OH", "length_ang": 1.622, "bond_order": 0.77, "charge": -0.91, "hydrogen_bonds_accepted": 0, "angle_from_the_leaving_atom": 113}, {"atoms": "Si2–O3", "group": "OH", "length_ang": 1.62, "bond_order": 0.77, "charge": -0.91, "hydrogen_bonds_accepted": 0, "angle_from_the_leaving_atom": 109}, {"atoms": "Si2–F4", "group": "F", "length_ang": 1.611, "bond_order": 0.62, "charge": -0.59, "hydrogen_bonds_accepted": 0, "angle_from_the_leaving_atom": 107}], "highest_filled_eV": -11.373, "lowest_empty_eV": 0.613, "imaginary_modes_counted_as_real_per_cm": ["38i"]}, "etchant_with_its_waters": {"molecules": "H₃PO₄ + 4 H₂O", "highest_filled_eV": -11.133}}, "mechanism": "associative: the centre takes a new group, and the bond breaks afterwards", "lowest_path_found": [{"point": "the reactants' complex", "molecules": "Si₂H₅O₃F + H₃PO₄ + 4 H₂O", "free_energy_at_25_C_kJ_per_mol": {"ωB97M-V": 15.9, "PBE0-D3(BJ)": 9.4, "r²SCAN-D4": 7.9, "LC-ωPBE-D3(BJ)": 15.1, "ωB97M-V in C-PCM": 16.3}, "energy_without_thermal_terms_by_ωB97M-V_kJ_per_mol": -54.1, "centre": "Si2", "centre's_charge": 2.0, "centre's_neighbours": [{"atoms": "Si2–O5", "group": "O(Si), which leaves", "length_ang": 1.608, "bond_order": 0.74, "charge": -1.02, "hydrogen_bonds_accepted": 0}, {"atoms": "Si2–O1", "group": "OH", "length_ang": 1.612, "bond_order": 0.81, "charge": -0.93, "hydrogen_bonds_accepted": 0, "angle_from_the_leaving_atom": 115}, {"atoms": "Si2–O3", "group": "OH", "length_ang": 1.633, "bond_order": 0.73, "charge": -0.9, "hydrogen_bonds_accepted": 1, "angle_from_the_leaving_atom": 108}, {"atoms": "Si2–F4", "group": "F", "length_ang": 1.606, "bond_order": 0.63, "charge": -0.58, "hydrogen_bonds_accepted": 0, "angle_from_the_leaving_atom": 106}]}, {"point": "saddle 1", "what": "Between the two ends of its descents, Si2–O11 forms.", "unstable_mode_per_cm": "146i", "that_mode_mostly_changes": ["Si2–O11"], "free_energy_at_25_C_kJ_per_mol": {"ωB97M-V": 36.7, "PBE0-D3(BJ)": 36.1, "r²SCAN-D4": 33.9, "LC-ωPBE-D3(BJ)": 35.2, "ωB97M-V in C-PCM": 35.5}, "energy_without_thermal_terms_by_ωB97M-V_kJ_per_mol": -30.2, "centre": "Si2", "centre's_charge": 1.96, "centre's_neighbours": [{"atoms": "Si2–O5", "group": "O(Si), which leaves", "length_ang": 1.617, "bond_order": 0.75, "charge": -1.01, "hydrogen_bonds_accepted": 0}, {"atoms": "Si2–O1", "group": "OH", "length_ang": 1.644, "bond_order": 0.74, "charge": -0.88, "hydrogen_bonds_accepted": 1, "angle_from_the_leaving_atom": 120}, {"atoms": "Si2–O3", "group": "OH", "length_ang": 1.665, "bond_order": 0.68, "charge": -0.85, "hydrogen_bonds_accepted": 2, "angle_from_the_leaving_atom": 116}, {"atoms": "Si2–F4", "group": "F", "length_ang": 1.639, "bond_order": 0.58, "charge": -0.61, "hydrogen_bonds_accepted": 0, "angle_from_the_leaving_atom": 100}, {"atoms": "Si2–O11", "group": "O(P)", "length_ang": 2.251, "bond_order": 0.22, "charge": -1.0, "hydrogen_bonds_accepted": 0, "angle_from_the_leaving_atom": 83}]}, {"point": "intermediate 1", "what": "an adduct", "molecules": "Si₂H₈PO₇F + 4 H₂O", "free_energy_at_25_C_kJ_per_mol": {"ωB97M-V": 24.5, "PBE0-D3(BJ)": 20.1, "r²SCAN-D4": 16.9, "LC-ωPBE-D3(BJ)": 19.5, "ωB97M-V in C-PCM": 24.6}, "energy_without_thermal_terms_by_ωB97M-V_kJ_per_mol": -47.2, "centre": "Si2", "centre's_charge": 1.92, "centre's_neighbours": [{"atoms": "Si2–O5", "group": "O(Si), which leaves", "length_ang": 1.65, "bond_order": 0.69, "charge": -1.02, "hydrogen_bonds_accepted": 0}, {"atoms": "Si2–O1", "group": "OH", "length_ang": 1.674, "bond_order": 0.69, "charge": -0.87, "hydrogen_bonds_accepted": 1, "angle_from_the_leaving_atom": 120}, {"atoms": "Si2–O3", "group": "OH", "length_ang": 1.687, "bond_order": 0.66, "charge": -0.85, "hydrogen_bonds_accepted": 2, "angle_from_the_leaving_atom": 119}, {"atoms": "Si2–F4", "group": "F", "length_ang": 1.702, "bond_order": 0.51, "charge": -0.64, "hydrogen_bonds_accepted": 0, "angle_from_the_leaving_atom": 92}, {"atoms": "Si2–O11", "group": "O(P)", "length_ang": 1.835, "bond_order": 0.43, "charge": -0.97, "hydrogen_bonds_accepted": 0, "angle_from_the_leaving_atom": 89}]}, {"point": "saddle 2", "what": "Between the two ends of its descents, Si2–O5 breaks and H23 moves from O11 to O5.", "unstable_mode_per_cm": "160i", "that_mode_mostly_changes": ["Si2–O5"], "free_energy_at_25_C_kJ_per_mol": {"ωB97M-V": 63.7, "PBE0-D3(BJ)": 59.5, "r²SCAN-D4": 56.2, "LC-ωPBE-D3(BJ)": 61.5, "ωB97M-V in C-PCM": 72.4}, "energy_without_thermal_terms_by_ωB97M-V_kJ_per_mol": -6.7, "centre": "Si2", "centre's_charge": 1.96, "centre's_neighbours": [{"atoms": "Si2–O5", "group": "OH(Si), which leaves", "length_ang": 2.286, "bond_order": 0.2, "charge": -0.89, "hydrogen_bonds_accepted": 0}, {"atoms": "Si2–O1", "group": "OH", "length_ang": 1.639, "bond_order": 0.75, "charge": -0.87, "hydrogen_bonds_accepted": 1, "angle_from_the_leaving_atom": 81}, {"atoms": "Si2–O3", "group": "OH", "length_ang": 1.641, "bond_order": 0.74, "charge": -0.87, "hydrogen_bonds_accepted": 1, "angle_from_the_leaving_atom": 80}, {"atoms": "Si2–F4", "group": "F", "length_ang": 1.647, "bond_order": 0.56, "charge": -0.59, "hydrogen_bonds_accepted": 1, "angle_from_the_leaving_atom": 177}, {"atoms": "Si2–O10", "group": "O(P)", "length_ang": 1.627, "bond_order": 0.7, "charge": -0.98, "hydrogen_bonds_accepted": 0, "angle_from_the_leaving_atom": 85}], "other_changing_bonds": [{"atoms": "O11–H23", "length_ang": 1.551, "bond_order": 0.17}]}, {"point": "the products' complex", "molecules": "SiH₃PO₆F⁻ + SiH₄O + H₃O⁺ + 3 H₂O", "free_energy_at_25_C_kJ_per_mol": {"ωB97M-V": 39.7, "PBE0-D3(BJ)": 25.0, "r²SCAN-D4": 24.2, "LC-ωPBE-D3(BJ)": 34.8, "ωB97M-V in C-PCM": 47.2}, "energy_without_thermal_terms_by_ωB97M-V_kJ_per_mol": -26.8, "centre": "Si2", "centre's_charge": 2.02, "centre's_neighbours": [{"atoms": "Si2–O5", "group": "OH(Si), which leaves", "length_ang": 3.648, "bond_order": 0, "charge": -0.88, "hydrogen_bonds_accepted": 2}, {"atoms": "Si2–O1", "group": "OH", "length_ang": 1.606, "bond_order": 0.82, "charge": -0.92, "hydrogen_bonds_accepted": 0}, {"atoms": "Si2–O3", "group": "OH", "length_ang": 1.635, "bond_order": 0.73, "charge": -0.87, "hydrogen_bonds_accepted": 1}, {"atoms": "Si2–F4", "group": "F", "length_ang": 1.6, "bond_order": 0.64, "charge": -0.58, "hydrogen_bonds_accepted": 0}, {"atoms": "Si2–O10", "group": "O(P)", "length_ang": 1.619, "bond_order": 0.72, "charge": -0.99, "hydrogen_bonds_accepted": 0}]}], "barrier": {"at_25_C_kJ_per_mol": {"ωB97M-V": 63.7, "PBE0-D3(BJ)": 59.5, "r²SCAN-D4": 56.2, "LC-ωPBE-D3(BJ)": 61.5, "ωB97M-V in C-PCM": 72.4}, "range_over_the_methods_kJ_per_mol": 16.2, "that_range_as_percent_of_ωB97M-V's_barrier": 25, "by_ωB97M-V_it_runs": "from the separate reactants to saddle 2", "its_parts_by_ωB97M-V_kJ_per_mol": {"energy_in_a_vacuum": -34.2, "the_continuum": 27.4, "zero_point_energy": 10.8, "thermal_enthalpy": -3.7, "minus_T_times_entropy": 63.4}, "the_same_rise_by_the_structures'_B3LYP-D4_kJ_per_mol": 55.7}, "rates": [{"celsius": 25, "barrier_by_ωB97M-V_kJ_per_mol": 63.7, "log10_of_the_rate_per_second_with_1_mol_per_L_of_etchant": {"ωB97M-V": 1.6, "PBE0-D3(BJ)": 2.4, "r²SCAN-D4": 2.9, "LC-ωPBE-D3(BJ)": 2.0, "ωB97M-V in C-PCM": 0.1}, "log10_of_the_dilute_rate_constant_from_the_separate_reactants_by_ωB97M-V_L_per_mol_s": 1.6}, {"celsius": 80, "barrier_by_ωB97M-V_kJ_per_mol": 75.3, "log10_of_the_rate_per_second_with_1_mol_per_L_of_etchant": {"ωB97M-V": 1.7, "PBE0-D3(BJ)": 2.3, "r²SCAN-D4": 2.8, "LC-ωPBE-D3(BJ)": 2.0, "ωB97M-V in C-PCM": 0.4}}, {"celsius": 160, "barrier_by_ωB97M-V_kJ_per_mol": 92.2, "log10_of_the_rate_per_second_with_1_mol_per_L_of_etchant": {"ωB97M-V": 1.8, "PBE0-D3(BJ)": 2.3, "r²SCAN-D4": 2.7, "LC-ωPBE-D3(BJ)": 2.1, "ωB97M-V in C-PCM": 0.8}}], "another_path": {"mechanism": "associative: the centre takes a new group, and the bond breaks afterwards", "points": ["the reactants' complex", "saddle 1", "intermediate 1", {"point": "saddle 3", "what": "Between the two ends of its descents, H23 moves from O11 to O5.", "unstable_mode_per_cm": "466i", "that_mode_mostly_changes": ["O11–H23", "O5–H23"], "free_energy_at_25_C_kJ_per_mol": {"ωB97M-V": 60.7, "PBE0-D3(BJ)": 50.9, "r²SCAN-D4": 46.1, "LC-ωPBE-D3(BJ)": 52.9, "ωB97M-V in C-PCM": 65.6}, "energy_without_thermal_terms_by_ωB97M-V_kJ_per_mol": -11.1, "note": "By ωB97M-V, with the thermal terms, it lies under a neighbouring minimum, and so is no barrier from that side.", "centre": "Si2", "centre's_charge": 1.93, "centre's_neighbours": [{"atoms": "Si2–O5", "group": "OH(Si), which leaves", "length_ang": 1.852, "bond_order": 0.42, "charge": -0.9, "hydrogen_bonds_accepted": 0}, {"atoms": "Si2–O1", "group": "OH", "length_ang": 1.668, "bond_order": 0.7, "charge": -0.87, "hydrogen_bonds_accepted": 1, "angle_from_the_leaving_atom": 87}, {"atoms": "Si2–O3", "group": "OH", "length_ang": 1.671, "bond_order": 0.7, "charge": -0.88, "hydrogen_bonds_accepted": 1, "angle_from_the_leaving_atom": 86}, {"atoms": "Si2–F4", "group": "F", "length_ang": 1.688, "bond_order": 0.53, "charge": -0.64, "hydrogen_bonds_accepted": 0, "angle_from_the_leaving_atom": 179}, {"atoms": "Si2–O10", "group": "O(P)", "length_ang": 1.68, "bond_order": 0.64, "charge": -0.98, "hydrogen_bonds_accepted": 0, "angle_from_the_leaving_atom": 90}], "other_changing_bonds": [{"atoms": "O5–H23", "length_ang": 1.151, "bond_order": 0.46}, {"atoms": "O11–H23", "length_ang": 1.263, "bond_order": 0.36}]}, {"point": "intermediate 2", "what": "an adduct", "molecules": "Si₂H₇PO₇F⁻ + H₃O⁺ + 3 H₂O", "free_energy_at_25_C_kJ_per_mol": {"ωB97M-V": 64.2, "PBE0-D3(BJ)": 55.6, "r²SCAN-D4": 52.6, "LC-ωPBE-D3(BJ)": 56.9, "ωB97M-V in C-PCM": 70.1}, "energy_without_thermal_terms_by_ωB97M-V_kJ_per_mol": -14.1, "centre": "Si2", "centre's_charge": 1.93, "centre's_neighbours": [{"atoms": "Si2–O5", "group": "OH(Si), which leaves", "length_ang": 1.909, "bond_order": 0.38, "charge": -0.86, "hydrogen_bonds_accepted": 0}, {"atoms": "Si2–O1", "group": "OH", "length_ang": 1.663, "bond_order": 0.71, "charge": -0.87, "hydrogen_bonds_accepted": 1, "angle_from_the_leaving_atom": 85}, {"atoms": "Si2–O3", "group": "OH", "length_ang": 1.666, "bond_order": 0.7, "charge": -0.88, "hydrogen_bonds_accepted": 1, "angle_from_the_leaving_atom": 85}, {"atoms": "Si2–F4", "group": "F", "length_ang": 1.678, "bond_order": 0.54, "charge": -0.63, "hydrogen_bonds_accepted": 0, "angle_from_the_leaving_atom": 178}, {"atoms": "Si2–O10", "group": "O(P)", "length_ang": 1.666, "bond_order": 0.66, "charge": -0.98, "hydrogen_bonds_accepted": 0, "angle_from_the_leaving_atom": 89}]}, {"point": "saddle 4", "what": "Between the two ends of its descents, Si2–O5 breaks.", "unstable_mode_per_cm": "130i", "that_mode_mostly_changes": ["Si2–O5"], "free_energy_at_25_C_kJ_per_mol": {"ωB97M-V": 66.2, "PBE0-D3(BJ)": 61.5, "r²SCAN-D4": 57.3, "LC-ωPBE-D3(BJ)": 65.6, "ωB97M-V in C-PCM": 68.7}, "energy_without_thermal_terms_by_ωB97M-V_kJ_per_mol": -8.8, "centre": "Si2", "centre's_charge": 1.96, "centre's_neighbours": [{"atoms": "Si2–O5", "group": "OH(Si), which leaves", "length_ang": 2.291, "bond_order": 0.19, "charge": -0.88, "hydrogen_bonds_accepted": 0}, {"atoms": "Si2–O1", "group": "OH", "length_ang": 1.625, "bond_order": 0.77, "charge": -0.89, "hydrogen_bonds_accepted": 1, "angle_from_the_leaving_atom": 84}, {"atoms": "Si2–O3", "group": "OH", "length_ang": 1.638, "bond_order": 0.75, "charge": -0.89, "hydrogen_bonds_accepted": 0, "angle_from_the_leaving_atom": 79}, {"atoms": "Si2–F4", "group": "F", "length_ang": 1.641, "bond_order": 0.58, "charge": -0.61, "hydrogen_bonds_accepted": 0, "angle_from_the_leaving_atom": 179}, {"atoms": "Si2–O11", "group": "O(P)", "length_ang": 1.649, "bond_order": 0.67, "charge": -0.98, "hydrogen_bonds_accepted": 0, "angle_from_the_leaving_atom": 83}]}, "the products' complex"], "barrier_at_25_C_kJ_per_mol": {"ωB97M-V": 66.2, "PBE0-D3(BJ)": 61.5, "r²SCAN-D4": 57.3, "LC-ωPBE-D3(BJ)": 65.6, "ωB97M-V in C-PCM": 70.1}}, "net_reaction": {"about": "That bond's reaction with the neutral reagent, between separate molecules in the continuum with no explicit water, each at 1 mol/L but for water, which is pure. Against eight measured equilibria, ωB97M-V's net reactions are 28 kJ/mol (109%) too favourable for the four in which HF replaces a borate's OH, and 6 (47%) off on average for the rest.", "smiles": "O=P(O)(O)O + O[Si](O)(F)O[SiH3] >> O=P(O)(O)O[Si](O)(O)F + O[SiH3]", "free_energy_at_25_C_kJ_per_mol": {"ωB97M-V": 17.0, "PBE0-D3(BJ)": 16.9, "r²SCAN-D4": 16.9, "LC-ωPBE-D3(BJ)": 16.7, "CCSD(T)": 17.7, "ωB97M-V in C-PCM": 18.8}, "energy_without_thermal_terms_by_ωB97M-V_kJ_per_mol": 13.4}, "starts_in_the_search": 10017, "series": ["Si–OSiH₃, with OH or F on the centre, in which what changes is the number of F groups on the centre", "Si(OH)₂F–OSiH₃ with each etchant"], "structures_ang": {"the separate cluster": ["O -0.941 -0.602 2.108", "Si -0.196 0.343 1.020", "O 1.367 0.497 1.417", "F -0.907 1.789 1.046", "O -0.298 -0.211 -0.478", "Si 0.208 -0.415 -2.037", "H -1.900 -0.738 2.070", "H 1.624 0.772 2.311", "H -0.472 0.583 -2.893", "H -0.159 -1.785 -2.459", "H 1.676 -0.231 -2.105"], "the reactants' complex": ["O 2.428 -2.013 0.401", "Si 1.777 -1.928 -1.071", "O 1.906 -0.449 -1.752", "F 2.601 -2.971 -1.972", "O 0.238 -2.385 -1.165", "Si -1.275 -2.566 -0.530", "O -1.779 2.514 -0.560", "P -0.478 1.675 -0.480", "O 0.643 2.778 -0.421", "O -0.402 0.701 0.651", "O -0.367 0.959 -1.886", "O 1.950 0.160 1.845", "O 2.973 1.525 -0.273", "O -3.927 1.374 0.151", "O -2.621 0.096 2.132", "H 2.275 -1.259 1.039", "H 2.453 0.249 -1.301", "H -1.783 -3.890 -0.956", "H -1.209 -2.505 0.948", "H -2.157 -1.500 -1.050", "H -3.592 0.809 0.899", "H 1.577 2.405 -0.386", "H 0.446 0.385 -1.963", "H 1.034 0.398 1.548", "H 1.957 0.197 2.813", "H 2.882 1.130 0.626", "H 3.847 1.943 -0.320", "H -2.668 2.036 -0.305", "H -4.249 0.754 -0.522", "H -1.772 0.242 1.649", "H -2.708 -0.866 2.209"], "saddle 1": ["O -0.504 -0.257 -2.512", "Si -0.991 0.844 -1.392", "O 0.171 1.684 -0.545", "F -1.379 2.022 -2.463", "O -2.414 0.664 -0.646", "Si -3.163 -0.253 0.512", "O 0.553 -1.457 2.309", "P 0.845 -1.130 0.819", "O 1.618 -2.396 0.360", "O 1.846 0.094 0.757", "O -0.377 -0.808 0.010", "O -0.353 0.416 3.754", "O 2.251 -0.047 -3.183", "O 2.613 -2.450 -1.973", "O -0.633 2.507 2.080", "H -0.308 -1.132 -2.141", "H 0.447 2.527 -0.939", "H -4.561 0.241 0.559", "H -2.544 -0.063 1.839", "H -3.173 -1.683 0.136", "H 0.179 -0.686 2.896", "H 1.995 -2.402 -0.606", "H 1.413 0.857 0.286", "H -0.465 1.210 3.162", "H 0.306 0.677 4.416", "H 1.280 0.022 -3.068", "H 2.616 0.666 -2.634", "H 2.151 -3.086 -2.540", "H 2.513 -1.570 -2.427", "H -0.367 2.224 1.181", "H -1.564 2.766 1.993"], "intermediate 1": ["O 1.217 0.301 -2.151", "Si -0.154 0.946 -1.438", "O -0.029 2.033 -0.154", "F -0.199 2.223 -2.563", "O -1.654 0.416 -1.880", "Si -2.693 -0.749 -1.348", "O -0.011 -1.868 1.851", "P 0.743 -1.410 0.581", "O 0.971 -2.722 -0.206", "O 2.144 -0.832 0.943", "O -0.081 -0.389 -0.181", "O -0.633 -0.101 3.517", "O 2.029 1.625 1.613", "O 1.449 -2.348 -2.663", "O -1.798 1.742 1.964", "H 1.543 0.830 -2.895", "H -0.061 2.961 -0.437", "H -2.113 -2.106 -1.486", "H -3.901 -0.654 -2.203", "H -3.083 -0.515 0.063", "H -0.247 -1.127 2.558", "H 1.200 -2.626 -1.216", "H 1.301 1.899 1.002", "H -1.064 0.622 2.978", "H 0.155 0.301 3.915", "H 2.805 2.140 1.341", "H 2.161 0.158 1.241", "H 1.420 -1.358 -2.619", "H 2.359 -2.573 -2.914", "H -1.185 1.850 1.200", "H -2.591 1.331 1.586"], "saddle 2": ["O 0.775 -2.004 0.693", "Si 0.337 -0.458 1.020", "O 1.215 0.537 1.985", "F -0.884 -0.843 2.055", "O 2.108 -0.025 -0.359", "Si 3.641 0.455 0.094", "O -1.879 0.701 -2.199", "P -0.637 1.136 -1.473", "O -0.862 2.620 -0.968", "O -0.554 0.292 -0.117", "O 0.676 0.992 -2.197", "O -3.579 -0.794 1.182", "O -3.021 -1.361 -1.279", "O -1.231 -3.203 -0.973", "O 0.900 3.227 0.913", "H 1.549 -2.095 0.115", "H 0.944 0.581 2.917", "H 4.540 0.320 -1.077", "H 3.654 1.862 0.556", "H 4.072 -0.452 1.179", "H -3.288 -1.121 -0.322", "H -0.173 2.917 -0.294", "H 1.687 0.378 -1.194", "H -3.968 0.089 1.288", "H -2.700 -0.738 1.604", "H -2.304 -2.087 -1.195", "H -2.566 -0.518 -1.681", "H -0.792 -3.439 -1.805", "H -0.514 -2.877 -0.387", "H 1.752 3.535 0.566", "H 1.102 2.375 1.352"], "the products' complex": ["O 1.486 0.395 2.100", "Si -0.061 -0.006 2.264", "O -0.371 -1.606 2.137", "F -0.480 0.462 3.735", "O 2.288 0.668 -0.444", "Si 3.516 -0.106 -1.256", "O -2.672 1.153 -0.651", "P -1.235 1.288 -0.269", "O -0.887 2.822 -0.136", "O -1.080 0.721 1.236", "O -0.206 0.585 -1.127", "O -0.488 -1.987 -1.773", "O -3.911 -1.069 0.142", "O -1.918 -2.618 0.218", "O 1.670 3.318 0.195", "H 1.889 0.464 1.194", "H 0.177 -2.258 2.603", "H 3.609 0.396 -2.649", "H 4.760 0.200 -0.516", "H 3.282 -1.570 -1.280", "H -4.565 -1.327 -0.526", "H 0.096 3.038 -0.020", "H 1.342 0.615 -0.800", "H -0.944 -2.065 -2.626", "H -0.383 -1.009 -1.608", "H -3.511 -0.212 -0.180", "H -2.768 -2.012 0.182", "H -1.358 -2.406 -0.635", "H -1.368 -2.297 0.987", "H 2.082 2.462 -0.056", "H 2.012 3.964 -0.441"], "saddle 3": ["O -0.120 -1.370 1.903", "Si -0.031 0.279 1.671", "O 1.152 1.250 2.343", "F -1.125 0.591 2.918", "O 1.191 -0.073 0.324", "Si 2.815 -0.477 0.445", "O -2.444 1.326 -1.551", "P -1.083 1.441 -0.966", "O -0.630 2.949 -0.963", "O -1.063 0.986 0.549", "O 0.009 0.579 -1.654", "O 0.069 -3.104 -0.179", "O -0.831 -1.858 -2.198", "O 1.541 3.341 0.466", "O -3.283 -1.231 -1.887", "H -0.721 -1.646 2.612", "H 0.923 1.626 3.207", "H 3.645 0.745 0.512", "H 3.002 -1.300 1.657", "H 3.145 -1.245 -0.776", "H -1.851 -1.716 -2.102", "H 0.216 3.142 -0.438", "H 0.744 0.187 -0.705", "H -0.428 -3.908 0.038", "H -0.014 -2.512 0.613", "H -0.495 -2.397 -1.376", "H -0.451 -0.931 -2.092", "H 1.546 4.210 0.897", "H 1.502 2.688 1.200", "H -3.828 -1.314 -2.684", "H -3.099 -0.260 -1.783"], "intermediate 2": ["O 0.526 -0.805 2.122", "Si 0.476 0.726 1.473", "O 1.806 1.727 1.408", "F -0.134 1.416 2.875", "O 1.218 -0.076 -0.092", "Si 2.820 -0.526 -0.389", "O -2.894 1.144 -0.916", "P -1.409 1.263 -0.905", "O -1.001 2.704 -1.402", "O -0.862 1.168 0.585", "O -0.636 0.202 -1.702", "O -0.023 -3.007 0.604", "O -3.800 -1.365 -0.479", "O 1.536 3.252 -0.968", "O -1.526 -2.202 -1.294", "H 0.217 -0.865 3.039", "H 1.897 2.331 2.160", "H 3.394 -0.968 0.895", "H 2.763 -1.629 -1.371", "H 3.568 0.622 -0.945", "H -3.561 -0.404 -0.582", "H -0.019 2.926 -1.295", "H 0.535 -0.054 -0.888", "H 0.178 -2.239 1.195", "H -0.442 -3.673 1.171", "H -0.944 -2.550 -0.512", "H -3.959 -1.493 0.469", "H 2.124 2.883 -1.646", "H 1.760 2.765 -0.144", "H -2.462 -1.980 -0.923", "H -1.147 -1.291 -1.542"], "saddle 4": ["O 0.309 1.314 1.142", "Si -0.742 1.805 0.004", "O -0.405 3.073 -0.975", "F -1.829 2.512 1.009", "O 0.769 0.861 -1.436", "Si 1.708 1.631 -2.572", "O -2.465 -1.604 0.224", "P -1.871 -0.887 -0.953", "O -2.981 -0.937 -2.096", "O -0.539 -1.377 -1.468", "O -1.744 0.665 -0.640", "O -0.855 -2.277 2.061", "O -0.430 -0.109 3.345", "O 1.117 -2.436 0.374", "O 2.529 -0.125 0.906", "H 1.152 0.818 0.937", "H -0.835 3.910 -0.742", "H 2.615 0.625 -3.176", "H 0.886 2.240 -3.644", "H 2.496 2.670 -1.877", "H -1.565 -2.024 1.349", "H -2.703 -0.556 -2.947", "H 0.434 -0.070 -1.591", "H -0.015 -2.427 1.511", "H -0.698 -1.424 2.622", "H -0.212 0.515 2.609", "H -1.234 0.243 3.759", "H 1.496 -3.293 0.127", "H 0.559 -2.136 -0.392", "H 2.143 -1.016 0.734", "H 2.910 -0.184 1.795"]}, "run_times": ["search by a learned potential (OrbMol-v2) plus a model of solvation (31 atoms): 1,643 s on 32 vCPUs (Intel Xeon).", "convergence of saddles, with the descents to their ends, by B3LYP-D4 in C-PCM water, in PySCF, 4 runs (31 atoms): 552 to 983 s each on 16 vCPUs (AMD EPYC).", "relaxation of the lowest candidates by B3LYP-D4 in C-PCM water, in PySCF, 4 runs (31 atoms): 460 to 731 s each on 16 vCPUs (AMD EPYC).", "vibrations by B3LYP-D4 in C-PCM water, in PySCF, 8 runs (31 atoms): 920 to 1,329 s each on 32 vCPUs (AMD EPYC, Intel Xeon).", "search by a learned potential (OrbMol-v2) plus a model of solvation, 3 runs (11 to 20 atoms): 97 to 636 s each on 16 vCPUs (AMD EPYC, Intel Xeon).", "relaxation of the lowest candidates by B3LYP-D4 in C-PCM water, in PySCF, 4 runs (6 to 13 atoms): 17 to 359 s each on 4 vCPUs (AMD EPYC).", "vibrations by B3LYP-D4 in C-PCM water, in PySCF, 3 runs (6 to 11 atoms): 21 to 245 s each on 4 vCPUs (AMD EPYC).", "relaxation of the lowest candidates by B3LYP-D4 in C-PCM water, in PySCF (20 atoms): 182 s on 8 vCPUs (AMD EPYC).", "vibrations by B3LYP-D4 in C-PCM water, in PySCF, 2 runs (13 to 20 atoms): 157 to 343 s each on 16 vCPUs (AMD EPYC, Intel Xeon).", "search by a learned potential (OrbMol-v2) plus a model of solvation, 2 runs (6 to 8 atoms): 18 to 161 s each on 4 vCPUs (AMD EPYC).", "def2-TZVPD single points in PySCF, in four functionals in SMD water, and in ωB97M-V also in C-PCM and a vacuum, 8 runs (31 atoms): 760 to 1,542 s each on 8 vCPUs (AMD EPYC, Intel Xeon).", "def2-TZVPD single points in PySCF, in four functionals in SMD water, and in ωB97M-V also in C-PCM and a vacuum, 5 runs (6 to 20 atoms): 39 to 464 s each on 4 vCPUs (AMD EPYC, Intel Xeon)."]}